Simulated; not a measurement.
{"compound": "Fe(C4H6)(CO)3", "formula": "C7H6FeO3", "g_per_mol": 194.0, "ligands_with_charges_guessed_from_their_bond_lengths": {"C4H6": "C=CC=C, bound by 4 C", "CO": "[C-]#[O+], bound by 1 C"}, "crystal": "The start is a measured structure (at 100 K, Reiss, 2010, doi:10.1107/S1600536810039218; COD 2227821). As it's used here, it's in Pnma and is made of molecules, with 4 C7H6FeO3 in a primitive cell.", "method": "Plane-wave PAW DFT in VASP 6.6.1, at 520 eV, without spin–orbit coupling. rev-vdW-DF2 relaxed the crystal, with its cell and in its starting symmetry unless a mode at Γ proved clearly unstable, and the free molecule. r²SCAN-D4, r²SCAN+rVV10 and, in all but the dearest crystals, PBE0-D4 are single points on those structures. The compound is taken to stay this crystal and to evaporate whole: melting, other crystal forms, the loss of a ligand and decomposition weren't calculated, so a value doesn't show that it can be sublimed. Each molecule is in a cube that keeps it over 9 Å from its images, with a dipole correction. The crystal's k-mesh is 3×2×2 for its energies, in a primitive cell of 6.1×10.8×11.4 Å. PBE0's exact exchange is cut off at 7 Å in both phases. No larger or smaller molecule was tried in the vapour. Every method shares rev-vdW-DF2's harmonic vibrations. The crystal has no thermal expansion or disorder, which overstates the entropy of sublimation and the pressure. The gas is ideal, with one conformer and any mirror image. Above its melting point the real pressure is the liquid's, which is lower. The vibrations come from finite differences, of 0.015 Å in the gas and 0.015 Å in the crystal, in a cell of 136 atoms at one k-point, with Phonopy and no dipole–dipole correction. Imaginary modes count as real, and none as under 8 cm⁻¹. By our own approximation, each group that can turn has a weak further spring, so that its entropy tends to a free rotor's and doesn't grow without limit.", "known_errors": ["In a check against measurements, rev-vdW-DF2 met our marks for enthalpies and temperatures, but missed our mark for changes between like compounds. They're mostly halides, carbonyls, cyclopentadienyls and β-diketonates, with no amide or alkoxide. Some vibrations, single points and gases' shapes were redone after its first scores.", "On 69 measured crystals the enthalpy's mean error was 13% in rev-vdW-DF2, 13% in r²SCAN-D4, 19% in r²SCAN+rVV10 and 11% in PBE0-D4, with biases of +8%, +3%, +17% and +3%. Part of that is the measurements', as two of one compound differ by 13% on average, in the 39 that have several. In rev-vdW-DF2 the change between 92 like pairs was off by 14 kJ/mol (81% of its mean size), with the right sign in 40 of the 53 changes of 10 kJ/mol or more.", "On 29, the kelvins at which a measured pressure is reached were off by 8%, 12%, 8% and 12%, in that order of methods, and the pressures by a mean 1.0, 1.6, 1.0 and 1.7 powers of ten. For the 16 metal-organics, hypothetical packings included, log10 of the calculated pressure over the measured one averaged +1.2, +1.9, +0.1 and +2.4, and 9 M(acac)3's entropies of sublimation were 12 to 20% too high, which r²SCAN+rVV10's high enthalpies offset.", "Hypothetical packings were off by 24% in 25 enthalpies and 15% in 6 temperatures, in rev-vdW-DF2. The worst temperature, ZrBr4's, was off by -44%.", "A second DFT program, our DFT code, repeated 44 early crystals' static energies on the same structures. It differed by a mean 1.5% in r²SCAN+rVV10, but was always lower in rev-vdW-DF2: by 4 to 7% for compounds with carbon, and by up to 18% for halides.", "In small crystals, 680 eV (six tested) or finer grids (five) moved the static energies by 0.6% at most. Another 3 Å on the least vacuum and the mesh's least repeat (eleven) moved them by up to 0.3%, or 2% in SbI3. A larger cell for the vibrations moved six crystals' entropies by up to 1.6%, and their lowest optical modes by up to 7%, but in 39 whose first cell had forces of over 0.04 eV/Å it moved the entropy by up to 6%, and in 17 of those a low mode by 10 to 58%. ", "For a random 30 early molecules of over 35 atoms, a longer search of the gas's shapes, from another seed, gained at most 0.6 kJ/mol (0.3% of the static energy). "], "spin": {"net_unpaired_electrons": "0", "about": "No other spin of the crystal's own molecule was calculated."}, "sublimation": [{"change": "Fe(C4H6)(CO)3, crystal → Fe(C4H6)(CO)3, gas", "static_energy_kJ_per_mol": {"rev-vdW-DF2": 72.8, "r²SCAN-D4": 68.8, "r²SCAN+rVV10": 79.2, "PBE0-D4": 63.8, "range": "15.4 kJ/mol, 22% of their mean size"}, "enthalpy_at_298_K_kJ_per_mol": {"rev-vdW-DF2": 67.4, "r²SCAN-D4": 63.4, "r²SCAN+rVV10": 73.7, "PBE0-D4": 58.4, "range": "15.3 kJ/mol, 23% of their mean size"}, "entropy_at_298_K_and_1_bar_J_per_mol_K": 190, "zero_point_change_kJ_per_mol": -3.1}], "vapour_pressure_over_the_crystal": {"°C": [-50, 0, 25, 50], "log10_Pa": {"r²SCAN-D4": [0.0, 2.8, 3.8, 4.7], "r²SCAN+rVV10": [-2.4, 0.8, 3.0], "PBE0-D4": [1.2, 3.7, 4.7, 5.5]}, "K_at_which_it_is_133_Pa_(1_Torr)": {"rev-vdW-DF2": 275, "r²SCAN-D4": 259, "r²SCAN+rVV10": 301, "PBE0-D4": 239, "range": "62 K, 23% of their mean size"}}, "parts_of_the_first_static_energy_kJ_per_mol": {"parting_the_rigid_molecules_in_rev-vdW-DF2": 73.7, "their_relaxing_in_the_gas_in_rev-vdW-DF2": -0.9, "the_D4_term_of_r²SCAN-D4": 38.9, "the_D4_term_of_PBE0-D4": 67.1}, "in_rev-vdW-DF2": {"mean_bonds_Å": {"measured": {"Fe–C": 1.963}, "relaxed_crystal": {"Fe–C": 1.951}, "gas": {"Fe–C": 1.949}}, "crystal": {"stability": "In its first symmetry it had an imaginary mode at Γ, so it was pushed along that and relaxed again. That lowered it by 0.1 kJ/mol, and every value is of this lower form, of which the measured one may be an average.", "density_g_per_cm3": 1.705, "short_contacts_between_molecules_Å": {"O···H": 2.4, "C···H": 2.87, "C···C": 3.51, "Fe···C": 4.25}, "lowest_optical_modes_at_Γ_cm-1": "25 26 35 36 38 42 47 49 53 53 54 57", "space_group": "P2_12_12_1", "hall_symbol": "P 2ac 2ab", "cell_Å_and_degrees": [6.13, 10.817, 11.397, 90.0, 90.0, 90.0], "fractional_sites": "Fe 0.4002 0.5042 0.3295; O 0.6703 0.5225 0.1184; O 0.5948 0.2940 0.4539; O 0.6084 0.6906 0.4787; C 0.5663 0.5152 0.2037; C 0.5170 0.3784 0.4062; C 0.5235 0.6150 0.4219; C 0.1850 0.3872 0.2364; C 0.1803 0.6377 0.2637; C 0.0868 0.4349 0.3405; C 0.0844 0.5652 0.3547; H 0.2187 0.2881 0.2326; H 0.1528 0.4298 0.1512; H 0.2105 0.7354 0.2820; H 0.1492 0.6167 0.1714; H 0.0378 0.3747 0.4127; H 0.0336 0.6059 0.4379"}, "gas": {"Fe(C4H6)(CO)3": {"search": "The learned potential OrbMol-v2 relaxed 24 shaken starts, with any groups turned, and no other isomer tried. DFT relaxed the shape that it has in the crystal's start, and the potential's lowest. They ended within 0.3 kJ/mol.", "ligand_atoms_at_bonding_distance": "Fe has 7 C", "dipole_D": 3.01, "symmetry_within_0.3_Å": {"symmetry_number": 1}, "lowest_modes_cm-1": "67 80 80 91 120 122 352 367 387 415 448 468", "structure_Å": "Fe 0.008 -0.042 0.019; O 2.158 1.390 -1.361; O -1.101 2.054 1.745; O -2.205 0.209 -1.890; C 1.289 0.842 -0.819; C -0.672 1.219 1.059; C -1.335 0.110 -1.125; C 1.343 -0.684 1.520; C 0.632 -1.872 -0.822; C 0.137 -1.447 1.517; C -0.234 -2.067 0.296; H 1.537 -0.038 2.378; H 2.242 -1.067 1.034; H 0.266 -2.163 -1.809; H 1.714 -1.949 -0.704; H -0.555 -1.441 2.362; H -1.213 -2.541 0.196"}}}, "run_times": ["r²SCAN single point on a molecule, to choose its spin, in VASP (17 atoms): 58 s on 16 vCPUs (AMD EPYC).", "rev-vdW-DF2 relaxation of a crystal and its cell in VASP, 2 runs (68 atoms): 682 to 846 s each on 16 vCPUs (AMD EPYC).", "rev-vdW-DF2 force constants of a crystal by finite differences in VASP, 3 runs (136 atoms): 3,849 to 4,129 s each on 16 vCPUs (AMD EPYC).", "phonons and free energies from the force constants, in Phonopy, 2 runs (68 atoms): 3 to 4 s each on 4 vCPUs (Intel Xeon).", "single points on a crystal, up to r²SCAN+rVV10, in VASP (68 atoms): 347 s on 16 vCPUs (AMD EPYC).", "single points on a crystal, up to PBE0, in VASP (68 atoms): 4,473 s on 16 vCPUs (AMD EPYC).", "rev-vdW-DF2 single point on a molecule in its crystal's shape, in VASP (17 atoms): 196 s on 16 vCPUs (AMD EPYC).", "a search of a molecule's shapes, with the learned potential OrbMol-v2 (17 atoms): 45 s on 8 vCPUs (AMD EPYC).", "rev-vdW-DF2 relaxation of a molecule in VASP, 2 runs (17 atoms): 486 to 677 s each on 16 vCPUs (AMD EPYC).", "rev-vdW-DF2 force constants of a molecule by finite differences in VASP (17 atoms): 2,035 s on 16 vCPUs (AMD EPYC).", "single points on a molecule, up to r²SCAN+rVV10, in VASP (17 atoms): 321 s on 16 vCPUs (AMD EPYC).", "single points on a molecule, up to PBE0, in VASP (17 atoms): 178 s on 16 vCPUs (AMD EPYC)."]}